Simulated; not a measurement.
{"step": "SiHN(C(CH3)(NCH3))(CH3)* → SiN(C(CH3)(NCH3))(CH3)* + H*", "face": "Cu(111)", "about": "Part of a network of reactions for the thermal atomic layer deposition of Cu on itself. The slab was cut from the crystal at rev-vdW-DF2's lattice (a = 3.608 Å), and is 6.2 Å thick, with its lowest 50% of atoms held. In rev-vdW-DF2's tests of this slab with Cl, CO and an adatom, a finer k-mesh than the energies' moved an energy of adsorption by up to 0.02 eV (1.4%), a wider cell (where the site was the same) by 0.03 eV (2.2%), and more held layers by 0.04 eV (3.0%), where the percentages are of those energies' mean size.", "method": "Plane-wave PAW DFT in our DFT code. rev-vdW-DF2 made the structures and vibrations, from starts that learned potentials proposed, and r²SCAN+rVV10, optB88-vdW and RPBE are single points on those structures. optB88-vdW is close kin to rev-vdW-DF2, so their agreement shows little, and RPBE has no dispersion, so it binds large fragments too weakly. A star marks what is adsorbed. Each fragment is alone in its cell on a clean face, where a film that grows is crowded and rough. Energies are electronic, with no zero-point energy unless they say so. The slab is Cu64, with its lowest 32 atoms held, in a cell of 0.90 nm² by 25 Å, with a dipole correction. Its k-mesh is 2×2 shifted for structures and 4×4 shifted for energies, which are extrapolated from a Gaussian smearing of 0.2 eV. Each energy had a search for lower electronic states. rev-vdW-DF2's also tested for a magnet, and the other methods have spin only where it found one. Wavenumbers are with the slab held still, so by the reduced mass the stretch of a bond to one of its atoms is too low, by up to about half where that atom is much the lighter. Reactants and products are each at their lowest found, and apart, from runs that aren't among those timed here. Atoms count as bonded within 1.22 times the sum of their covalent radii plus 0.1 Å, and hollows of different stacking aren't told apart.", "search": "The learned potential PET-MAD began 18 scans and 40 guesses with the bonds half made, and refined the lowest, which it also tried at 24 other places. Another learned potential climbed from 32 copies of the lowest tops. DFT tried 4 of the lowest paths, and a lower one may exist. Moves between sites and conformers are taken to be faster than the step. One calculator jumped between all these structures, which is the likely cause of any warning on its trajectory's energy.", "known_errors": ["Against 15 barriers of small molecules on Ru, Rh, Ir and NiAl, derived from measurements (three are those of functionals that match molecular beams, one of them RPBE), the mean absolute error was 0.41 eV (46% of the mean size) in rev-vdW-DF2, 0.50 (55%) in r²SCAN+rVV10, 0.35 (39%) in optB88-vdW and 0.16 (18%) in RPBE. On average rev-vdW-DF2 put the 7 from the gas 0.56 eV (77%) too low, the 5 splittings on the surface 0.29 eV (31%) too low and the 3 recombinations 0.28 eV (22%) too high. In rev-vdW-DF2, 29 differences between them of over 0.2 eV (0.87 on average) were 58% off, and 86% had the right sign. So rev-vdW-DF2 missed our pass mark (0.2 eV and 25%, with differences under 50% off and 85% right in sign). RPBE met it. Trends between faces are barely tested. No measured case had a halogen, a precursor or a large ligand, or was on Mo or a silicide.", "A random 162 steps were searched again on PET-MAD alone, about three times as hard and from another seed. In rev-vdW-DF2 its top was over 0.1 eV lower (about 14% of a typical barrier) in 24, and that much higher in 11. Only 10 of the lower ones were converged saddles that lead to the products, and those were at most 0.5 eV lower.", "As a test of the program alone, VASP made r²SCAN+rVV10 single points on the same structures for 1099 steps of smaller fragments without spin. Its barriers differed from our DFT code's by a mean 0.004 eV (0.6% of their mean size), and by at most 0.03."], "outcome": "The top is a saddle that was converged on DFT's forces, with a negative curvature along its mode. DFT relaxations from its two sides gave the structures before and after it. Those could stop at 0.05 eV/Å, so either may be a shelf and no true minimum.", "top_above_the_reactants_eV": {"rev-vdW-DF2": 0.42, "r²SCAN+rVV10": 0.39, "optB88-vdW": 0.51, "RPBE": 0.21, "range": "0.30 eV, 78% of their mean size (0.12 eV without RPBE)"}, "reaction_energy_eV": {"rev-vdW-DF2": 0.01, "r²SCAN+rVV10": -0.07, "optB88-vdW": 0.08, "RPBE": -0.2, "range": "0.28 eV, of values near zero (0.15 eV without RPBE)", "signs": "differ"}, "rates": {"about": "By transition-state theory, at kT/h over the highest in free energy of the top and the two sides, with no tunnelling, diffusion or count of equivalent paths. Where two fragments meet, a constant is per site, and is to be multiplied by both coverages. The adsorbate's atoms vibrate harmonically on a rigid slab, with imaginary modes and those under 50 cm⁻¹ raised to that, which understates the entropy of what is loosely bound.", "°C": [200, 300, 400], "forward": {"rev-vdW-DF2_zero_point_change_to_the_top_eV": -0.07, "rev-vdW-DF2_prefactor_over_the_top_at_300_°C_per_s": "1.0e+13", "log10_rate_constant_per_s": {"rev-vdW-DF2": [9.2, 9.9, 10.4], "r²SCAN+rVV10": [9.5, 10.1, 10.6], "optB88-vdW": [8.3, 9.1, 9.7], "RPBE": [11.4, 11.7, 11.9], "range": [3.1, 2.6, 2.2], "range_without_RPBE": [1.2, 1.0, 0.9]}}, "backward": {"rev-vdW-DF2_zero_point_change_to_the_top_eV": -0.04, "rev-vdW-DF2_prefactor_over_the_top_at_300_°C_per_s": "8.6e+12", "log10_rate_constant_per_s": {"rev-vdW-DF2": [8.9, 9.7, 10.2], "r²SCAN+rVV10": [8.5, 9.3, 9.9], "optB88-vdW": [8.8, 9.6, 10.2], "RPBE": [8.9, 9.7, 10.2], "range": [0.4, 0.4, 0.3], "range_without_RPBE": [0.4, 0.4, 0.3]}}}, "in_rev-vdW-DF2": {"apart": {"SiHN(C(CH3)(NCH3))(CH3)*": "N to 1 Cu; Si to 3 Cu", "SiN(C(CH3)(NCH3))(CH3)*": "N to 1 Cu; Si to 4 Cu", "H*": "H to 3 Cu"}, "along_the_path": {"before": {"eV_against_the_top_on_the_structures_mesh": -0.22, "parting_Si16–H17_Å": 1.58, "bonded": "N to 1 Cu; Si to 3 Cu; H to 1 Cu"}, "top": {"eV_against_the_top_on_the_structures_mesh": 0.0, "parting_Si16–H17_Å": 1.9, "bonded": "N to 1 Cu; Si to 4 Cu; H to 1 Cu"}, "after": {"eV_against_the_top_on_the_structures_mesh": -0.11, "parting_Si16–H17_Å": 2.59, "bonded": "N to 1 Cu; Si to 4 Cu; H to 3 Cu"}}, "at_the_top": {"bonds_to_the_slab_Å": {"N5–Cu(s)": [2.11], "Si16–Cu(s)": [2.21, 2.25, 2.35, 2.62], "H17–Cu(s)": [1.63]}, "own_bonds_Å": {"C1–N5": 1.46, "N5–C6": 1.31, "C6–C7": 1.51, "C6–N11": 1.38, "N11–C12": 1.47, "N11–Si16": 1.77, "Si16–H17": 1.9}, "bader_charge_e": 0.06, "bader_charges_e": {"C1": 0.32, "N5": -1.11, "C6": 1.02, "C7": 0.02, "N11": -1.44, "C12": 0.33, "Si16": 1.07}, "work_function_eV": {"clean": 5.02, "with_it": 3.11}, "d_band_centre_of_the_bonded_atoms_when_clean_eV": -2.44, "largest_move_of_a_slab_atom_Å": 0.61, "wavenumbers_cm-1": "343i 28 57 66 70 102 147 155 182 194 237 242 258 311 338 399 478 527 539 572 671 842 967 1003 1025 1072 1095 1105 1131 1177 1322 1351 1386 1397 1414 1417 1425 1436 1447 1450 1460 1538 2885 2924 2945 2955 2959 2986 3002 3011 3074", "structure_Å": "C1 0.00 0.00 3.13; H2 -0.21 0.92 3.71; H3 0.59 0.30 2.26; H4 0.63 -0.67 3.75; N5 -1.23 -0.65 2.68; C6 -2.00 -1.17 3.60; C7 -1.64 -1.12 5.06; H8 -0.79 -1.80 5.26; H9 -2.46 -1.40 5.72; H10 -1.30 -0.11 5.33; N11 -3.18 -1.79 3.24; C12 -3.98 -2.54 4.21; H13 -3.38 -3.31 4.72; H14 -4.78 -3.05 3.67; H15 -4.45 -1.89 4.96; Si16 -3.72 -1.87 1.56; H17 -3.33 -0.04 1.24; Cu(s) -1.60 -0.66 0.61; Cu(s) -5.37 -2.78 0.15; Cu(s) -2.73 -2.93 -0.11; Cu(s) -4.21 -0.40 -0.08"}}, "run_times": ["a search for a fragment's poses with the learned potential PET-MAD (81 atoms): 730 s on 16 vCPUs (AMD EPYC).", "a search for a step's saddles with the learned potential PET-MAD (81 atoms): 964 s on 16 vCPUs (AMD EPYC).", "rev-vdW-DF2 search for a saddle and its ends in our DFT code, with the learned potential PET-MAD choosing the steps, 2 runs (81 atoms): 1,249 to 1,303 s each on 16 vCPUs (Intel Xeon).", "rev-vdW-DF2 relaxation of a slab in our DFT code (64 atoms): 33 s on 16 vCPUs (AMD EPYC).", "rev-vdW-DF2 single point on a slab in our DFT code, with a search for lower electronic states, 3 runs (64 to 81 atoms): 22 to 470 s each on 16 vCPUs (AMD EPYC, Intel Xeon).", "r²SCAN+rVV10 single point on a slab in our DFT code, with a search for lower electronic states, 2 runs (64 to 81 atoms): 190 to 210 s each on 16 vCPUs (AMD EPYC).", "optB88-vdW single point on a slab in our DFT code, with a search for lower electronic states, 2 runs (64 to 81 atoms): 73 to 160 s each on 16 vCPUs (Intel Xeon).", "RPBE single point on a slab in our DFT code, with a search for lower electronic states, 2 runs (64 to 81 atoms): 50 to 59 s each on 16 vCPUs (AMD EPYC).", "searches for saddles and their ends with a learned potential, and not DFT (81 atoms): 46 s on one shared H100.", "rev-vdW-DF2 force constants of an adsorbate by finite differences in our DFT code, 3 runs (81 atoms): 430 to 1,686 s each on 16 vCPUs (AMD EPYC, Intel Xeon)."]}